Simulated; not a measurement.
{"film": "amorphous GeO₂", "guest": "Co", "charge": "+2", "method": "Plane-wave PAW DFT in our DFT code, at Γ, in fixed periodic cells with one added atom of the guest. Many starts were proposed by a learned potential, and r²SCAN found every structure here, with a cutoff of 330 eV, coarse grids and a held total spin. Energies are single points at those structures, with a free spin and the program's search for lower electronic states, in r²SCAN, r²SCAN+rVV10 and PBEsol at 570 eV, and in HSE06 and DD-PBE0 at 510 eV. (The cutoffs are smooth, and the program's warnings quote their upper ends, 10% higher.) Another method may prefer another site, spin or path than r²SCAN's. DD-PBE0 is PBE0 with 1/ε∞ of exact exchange, here 0.4. A full shell with a wide gap was tested for a magnetic state only in r²SCAN. There is no spin–orbit coupling, and no thermal or zero-point term. A cell's highest filled and lowest empty Kohn–Sham levels are given where they lie at the guest, shifted for its images, which can put them outside the gap.", "cells": "The film is modelled by 6 periodic cells, with no surface, which were chosen from 11 for a low energy and a wide gap. First the learned potential PET-MAD-S 1.6 quenched them from the melt at a median rate of about 60 K/ps, with springs to keep hot anions from pairing. r²SCAN, in an earlier build of our DFT code, then aged each by keeping whichever of over 100 local disturbances lowered it, and r²SCAN+rVV10 relaxed it to zero stress. This record uses 2 of them.", "check_against_measurements": "This film and charge haven't been checked. In the method's main check, which it missed, singly charged ions' barriers in SiO₂ and As₂Se₃ were about a quarter too low. Six looser comparisons were from 56% too low to 31% too high, and four disputed or doubtful measurements were missed by factors of 2 to 9.", "known_errors": "Cells' barriers scatter by a median 21% of their mean. A missed chain leaves a barrier too high, and a missed site too low. Searched twice as hard from another seed, 11 barriers under 2.8 eV moved by a mean of 7% (37% at worst). Higher ones are usually too high: 11 moved by a mean of 12% (39% at worst), mostly downwards. The RPA, at r²SCAN's structures, differed from 113 full shells' barriers by a mean of 4%, and VASP's r²SCAN from 14 barriers by 1%. In cells four times as large, 9 barriers at charge +1 moved by a mean of 1.4%, and 3 other saddles weren't found again. Real films have rarer and deeper traps, and other defects, than a few small cells do.", "film_alone": {"atoms_in_a_cell": {"Ge": 36, "O": 72}, "density_g_per_cm3": 3.45, "r²SCAN_permittivity_at_Γ_as_a_median_of_three_cells": {"static": 5.12, "optical": 2.5}, "gap_at_Γ_eV": {"r²SCAN": 4.08, "r²SCAN+rVV10": 4.04, "PBEsol": 3.39, "HSE06": 5.33, "DD-PBE0": 7.73}}, "definitions": "A cell's barrier is the highest top on the lowest chain of hops found that takes the guest from its lowest site to a site at least 10 Å away, and counts from the lowest site. The search, in r²SCAN, pulled the guest from the low sites in many directions, ran elastic bands between some of them, converged the saddles that mattered, and relaxed to both sides of each. The other methods were run only at the first site and r²SCAN's one or two highest tops, so they can miss their own highest. It's that atom's own barrier, with no field and no other defect. The charge is the whole cell's, and the barrier has no correction for its images. The film's strain energy is that of its atoms as they stand, with the guest taken away, over the untouched film. Its lasting change compares the last site with the first, each emptied and relaxed. Two of the film's atoms count as bonded up to 0.33 Å over their covalent radii's sum, unless both are Si, Ge, B or P and they share two or more N, O or C neighbours. A bond is listed as broken or made only if their distance also changes by over 0.5 Å, and a metal's contacts with metals, Si or Ge aren't listed.", "this_charge's_mean_energy_over_the_stablest_at_mid-gap_eV": {"r²SCAN": 0.0, "HSE06": 0.0}, "mean_barrier_eV": {"r²SCAN": 1.37, "r²SCAN+rVV10": 1.38, "PBEsol": 1.3, "HSE06": 1.37, "DD-PBE0": 1.49}, "methods_spread_percent_of_r²SCAN's": 14, "methods_agree_on_the_cells'_order": true, "rates": {"about": "log₁₀ of the rate a second of such a move, from each method's mean barrier, with an assumed prefactor of 10¹³ a second, no field, and the film and the charge unchanged. An error of 0.2 eV is 1.5 powers of ten at 400 °C.", "100 °C": {"r²SCAN": -5.5, "r²SCAN+rVV10": -5.6, "PBEsol": -4.6, "HSE06": -5.5, "DD-PBE0": -7.1, "r²SCAN's_slowest_and_fastest_cells": [-7.9, -3.2]}, "400 °C": {"r²SCAN": 2.7, "r²SCAN+rVV10": 2.7, "PBEsol": 3.3, "HSE06": 2.7, "DD-PBE0": 1.8, "r²SCAN's_slowest_and_fastest_cells": [1.4, 4.0]}}, "by_cell": {"cell 1": {"search": "217 pulls and 18 bands met 71 sites and 18 converged saddles, in 6,779 force calls, of which the last 3,844 gained little or nothing.", "barrier_eV": {"r²SCAN": 1.2, "r²SCAN+rVV10": 1.21, "PBEsol": 1.09, "HSE06": 1.19, "DD-PBE0": 1.35}, "r²SCAN": {"lowest_site": {"film's_bonds_changed": "none", "neighbours_Å": "O 1.97, O 2.03, O 2.04, O 2.05, O 2.13", "guest's_Bader_charge_e": 1.4, "cell's_moment_μB": 3.0, "guest's_Hirshfeld_moment_μB": 2.66, "highest_filled_level": {"over_the_film's_valence_edge_eV": -0.25, "share_on_the_guest": 0.82}, "lowest_empty_level": {"over_the_film's_valence_edge_eV": 1.96, "share_on_the_guest": 0.88}, "film's_strain_energy_eV": 1.66, "atoms_within_3.6_Å_of_the_guest_xyz": "O -0.49 1.62 1.01; O 1.11 -0.48 1.63; O -1.46 -1.38 0.37; O 1.13 -1.44 -0.92; O -0.16 0.67 -2.01; O -2.51 1.15 -0.79; O 2.77 0.77 0.01; Ge 2.69 -0.57 -1.12; Ge -1.92 0.45 -2.28; Ge -1.82 2.46 0.12; Ge 2.55 0.59 1.75; Ge 0.81 -2.03 2.45; Ge -1.98 -2.41 -1.03; Ge -2.16 -1.46 2.04; Ge 0.91 -3.18 -0.51; Ge 0.19 2.40 2.50; O -2.26 -1.26 -2.31; Ge 0.96 0.33 -3.38"}, "highest_top": {"distance_from_the_lowest_site_Å": 5.7, "film's_bonds_changed_since_then": "none", "neighbours_Å": "O 1.98, O 2.02, O 2.05, O 2.34", "guest's_Bader_charge_e": 1.41, "cell's_moment_μB": 3.0, "guest's_Hirshfeld_moment_μB": 2.7, "highest_filled_level": {"over_the_film's_valence_edge_eV": -0.88, "share_on_the_guest": 0.82}, "lowest_empty_level": {"over_the_film's_valence_edge_eV": 1.49, "share_on_the_guest": 0.85}, "film's_strain_energy_eV": 2.18, "atoms_within_3.6_Å_of_the_guest_xyz": "O -1.40 -1.02 0.97; O -0.14 0.92 -1.79; O 0.69 1.59 1.09; O 2.12 -0.51 0.85; O -2.34 1.28 -0.45; Ge 1.62 0.50 2.21; O 1.96 -0.74 -1.93; Ge 0.58 -0.31 -2.89; O 0.40 -0.49 2.94; Ge -1.42 2.23 -1.56; Ge -1.31 -0.71 2.77; O -0.47 -1.68 -2.72; Ge 0.94 3.16 0.19; Ge -2.71 -2.08 0.23; O -0.54 3.43 -0.68; O 0.45 -3.50 0.66"}, "hops": [{"top_eV": 1.1, "neighbours_at_the_top_Å": "O 1.94, O 1.97, O 1.99, O 2.23, O 2.27", "next_site_eV": 0.68, "neighbours_there_Å": "O 1.99, O 2.00, O 2.03, O 2.11, O 2.18", "guest_moves_Å": 4.3, "film's_largest_move_Å": 0.7, "lesser_sites_passed": 2}, {"top_eV": 1.2, "neighbours_at_the_top_Å": "O 1.98, O 1.99, O 2.02, O 2.05", "next_site_eV": 0.94, "neighbours_there_Å": "O 2.06, O 2.08, O 2.12, O 2.13, O 2.19", "guest_moves_Å": 2.0, "film's_largest_move_Å": 1.0}, {"top_eV": 1.2, "neighbours_at_the_top_Å": "O 1.98, O 2.02, O 2.05, O 2.34", "next_site_eV": 0.42, "neighbours_there_Å": "O 2.09, O 2.10, O 2.11, O 2.11, O 2.20", "guest_moves_Å": 3.1, "film's_largest_move_Å": 1.2, "lesser_sites_passed": 1}, {"top_eV": 1.05, "neighbours_at_the_top_Å": "O 2.04, O 2.08, O 2.16, O 2.41, O 2.52", "next_site_eV": 0.22, "neighbours_there_Å": "O 2.00, O 2.06, O 2.07, O 2.13, O 2.34", "guest_moves_Å": 4.7, "film's_largest_move_Å": 0.6, "lesser_sites_passed": 1}, {"top_eV": 0.62, "top_is": "the highest point of a pull or a band, as no saddle converged", "neighbours_at_the_top_Å": "O 1.94, O 1.99, O 2.13, O 2.31", "next_site_eV": 0.31, "neighbours_there_Å": "O 2.00, O 2.02, O 2.08, O 2.13, O 2.20", "guest_moves_Å": 0.6, "film's_largest_move_Å": 0.6}, {"top_eV": 0.89, "neighbours_at_the_top_Å": "O 2.06, O 2.07, O 2.22, O 2.26", "next_site_eV": 0.84, "neighbours_there_Å": "O 2.09, O 2.10, O 2.11, O 2.30, O 2.42", "guest_moves_Å": 2.1, "film's_largest_move_Å": 0.7}], "film's_bonds_changed_at_the_end": "none", "lasting_change_in_the_film_eV": 0.0}}, "cell 2": {"search": "202 pulls and 17 bands met 69 sites and 17 converged saddles, in 7,045 force calls, of which the last 4,229 gained little or nothing.", "barrier_eV": {"r²SCAN": 1.55, "r²SCAN+rVV10": 1.56, "PBEsol": 1.51, "HSE06": 1.55, "DD-PBE0": 1.63}, "r²SCAN": {"lowest_site": {"film's_bonds_changed": "none", "neighbours_Å": "O 1.97, O 2.06, O 2.08, O 2.10, O 2.14", "guest's_Bader_charge_e": 1.4, "cell's_moment_μB": 3.0, "guest's_Hirshfeld_moment_μB": 2.68, "highest_filled_level": {"over_the_film's_valence_edge_eV": -0.42, "share_on_the_guest": 0.84}, "lowest_empty_level": {"over_the_film's_valence_edge_eV": 1.85, "share_on_the_guest": 0.88}, "film's_strain_energy_eV": 1.9, "atoms_within_3.6_Å_of_the_guest_xyz": "O 0.28 -1.93 0.26; O 1.75 1.08 -0.10; O 0.33 0.67 1.95; O -0.94 -0.16 -1.86; O -2.09 -0.03 0.46; Ge -2.52 0.44 -1.24; Ge 1.56 1.88 1.52; O 1.45 -0.97 -2.59; Ge -1.31 -2.86 0.38; Ge 1.69 -2.43 1.33; O 2.86 -1.16 1.11; Ge -0.19 -1.45 -2.94; Ge 3.30 0.08 -0.07; O -2.49 -2.28 -0.76; O -2.61 2.19 -1.05"}, "highest_top": {"distance_from_the_lowest_site_Å": 3.1, "film's_bonds_changed_since_then": "none", "neighbours_Å": "O 1.94, O 1.97, O 2.10", "guest's_Bader_charge_e": 1.42, "cell's_moment_μB": 3.0, "guest's_Hirshfeld_moment_μB": 2.72, "lowest_empty_level": {"over_the_film's_valence_edge_eV": 0.77, "share_on_the_guest": 0.91}, "film's_strain_energy_eV": 2.04, "atoms_within_3.6_Å_of_the_guest_xyz": "O -0.02 0.19 1.93; O -0.58 -1.73 -0.75; O 1.57 -1.32 0.46; Ge 1.41 -0.96 2.20; O 1.73 2.20 0.05; Ge 0.87 -2.77 -0.39; O -3.02 -0.95 -0.02; Ge -2.33 -2.30 -0.92; O 0.62 2.37 -2.56"}, "hops": [{"top_eV": 1.55, "neighbours_at_the_top_Å": "O 1.94, O 1.97, O 2.10", "next_site_eV": 0.78, "neighbours_there_Å": "O 1.95, O 1.99, O 2.00, O 2.03", "guest_moves_Å": 5.9, "film's_largest_move_Å": 0.6, "lesser_sites_passed": 5}, {"top_eV": 1.1, "neighbours_at_the_top_Å": "O 1.93, O 1.99, O 2.04, O 2.25, O 2.40", "next_site_eV": 0.12, "neighbours_there_Å": "O 2.04, O 2.09, O 2.15, O 2.21, O 2.23", "guest_moves_Å": 3.6, "film's_largest_move_Å": 0.5, "lesser_sites_passed": 3}, {"top_eV": 0.77, "neighbours_at_the_top_Å": "O 1.92, O 1.98, O 2.09", "next_site_eV": 0.48, "neighbours_there_Å": "O 2.00, O 2.02, O 2.05, O 2.11", "guest_moves_Å": 2.4, "film's_largest_move_Å": 0.7, "lesser_sites_passed": 1}, {"top_eV": 0.9, "top_is": "the highest point of a pull or a band, as no saddle converged", "neighbours_at_the_top_Å": "O 1.97, O 2.00, O 2.00", "next_site_eV": 0.64, "neighbours_there_Å": "O 2.03, O 2.10, O 2.13, O 2.15, O 2.16", "guest_moves_Å": 1.5, "film's_largest_move_Å": 1.6, "lesser_sites_passed": 1}, {"top_eV": 0.84, "neighbours_at_the_top_Å": "O 1.96, O 1.98, O 2.12, O 2.31", "next_site_eV": 0.44, "neighbours_there_Å": "O 2.01, O 2.01, O 2.02, O 2.06, O 2.51", "guest_moves_Å": 1.8, "film's_largest_move_Å": 0.9}, {"top_eV": 1.52, "neighbours_at_the_top_Å": "O 1.94, O 2.04, O 2.13, O 2.32, O 2.35, O 2.37", "next_site_eV": 0.76, "neighbours_there_Å": "O 2.01, O 2.01, O 2.02, O 2.06", "guest_moves_Å": 3.8, "film's_largest_move_Å": 0.7}], "film's_bonds_changed_at_the_end": "none", "lasting_change_in_the_film_eV": 0.0}}}, "run_times": ["further relaxations at one charge, in r²SCAN at the searches' cutoff, in our DFT code, 2 runs (109 atoms): 168 to 173 s each on one H100.", "a stretch of the search for hops, in r²SCAN at the searches' cutoff, in our DFT code, 2 runs (109 atoms): 2,985 to 3,092 s each on one H100.", "single points in r²SCAN, with the search for lower states, in our DFT code, 6 runs (108 to 109 atoms): 173 to 1,609 s each on 8 vCPUs (AMD EPYC 9755).", "single points in r²SCAN, then r²SCAN+rVV10, then PBEsol, with the search for lower states, in our DFT code, 6 runs (109 atoms): 395 to 689 s each on 8 vCPUs (AMD EPYC 9755).", "single points in HSE06, then DD-PBE0, with the search for lower states, in our DFT code, 6 runs (109 atoms): 44 to 62 s each on one H100.", "relaxations of the film with the guest taken out, in r²SCAN at the searches' cutoff, in our DFT code, 2 runs (108 atoms): 179 to 304 s each on 4 vCPUs (AMD EPYC 9755).", "bands that could complete a lower chain, in r²SCAN at the searches' cutoff, in our DFT code (109 atoms): 172 s on one H100."]}